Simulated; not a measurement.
{"material": "I4/mmm KrF₂(101) on R-3c Al₂O₃(01-12)", "family": "junctions of semiconductors and insulators", "design": {"substrate": "Al2O3", "film": "KrF2", "fit": 1}, "method": "One abrupt interface between two stoichiometric slabs in vacuum, at 0 K, with the film strained to the substrate. Indices are on the axes of each space group's standard setting. Each crystal was relaxed beforehand in r²SCAN+rVV10 in VASP. The learned potential PET-MAD ranked its faces and endings, and with D3 chose the arrangement, and but for magnetic metals and some other magnets set the film's thinning and inner displacements and each slab's far face, which DFT holds as they are. r²SCAN+rVV10 in our DFT code (PAW, 480 eV, dipole correction) relaxed up to 6 Å on each side of the interface, and the same atoms of each slab alone, for up to three pairs of endings. The values are those of the pair with the highest work of separation less the cost of its two cuts, which is the potential's less what the bare slabs gain in DFT. Band edges are those of the unstrained bulk crystals in HSE06, plus any spin–orbit shift from r²SCAN in VASP, lined up by the atoms' potentials in each slab's middle, and followed to the interface along any field there.", "check_against_measurements": {"summary": "The valence offsets were compared with published measurements on 103 pairs, whatever face was measured, and the conduction offsets on 40, many of them derived from measured gaps. They were 0.91 and 0.93 eV off (root mean square). Half of the valence offsets were within 0.38 eV, but 19 missed by over 1 eV, and the worst by 3.9 eV. Sorted afterwards, those with a face that is said to be made neutral by a partly filled plane, or with a warning of a field, did no better than predicting no change, and those with a gap of over 6 eV were about 1.2 eV off. The work and the dipole are unchecked. About a fifth of the library was added after this comparison: most of its magnets, ordered alloys and semimetals, every crystal of over 24 atoms, and those with Pr, Nd or a noble gas.", "properties": {"valence offset": {"bar": "missed, with a mean error in a change of 0.92 eV, against a bar of 0.35 and 1.76 for predicting no change", "least_change_taken_as_resolved": "0.95 eV"}, "conduction offset": {"bar": "missed, with a mean error in a change of 0.70 eV, against a bar of 0.35 and 1.42 for predicting no change", "least_change_taken_as_resolved": "0.95 eV"}}}, "known_limit": "Our DFT code often warns that a k-mesh, which is shifted off Γ, lacks the crystal's symmetry. For 107 bulk crystals with that warning, the HSE06 gaps were within 0.1 eV of VASP's. Its effect on the slabs is untested.", "warnings": ["Nothing tests how far the two crystals would react in time, or whether this interface could be grown. Other faces, endings or oxygen contents can give very different values."], "caution": "Some of these results are doubtful; see the notes after them.", "substrate": {"formula": "Al2O3", "space_group": "R-3c", "lattice_lengths_A": [4.749, 4.749, 12.952], "face": "(01-12)", "cells_in_the_ending": 1, "outer_planes_before_relaxing": "O₂, Al₂ at 0.4 Å, O₂ at 1.1 Å, Al₂ at 1.8 Å", "on_the_relaxed_bare_face": "each element's outermost atom lies at a depth of 0.0 Å for O and 0.4 Å for Al", "hse06_gap_eV": 8.2, "r2scan_rvv10_gap_without_spin_orbit_coupling_eV": 7.18, "spin_orbit_coupling_included": false, "bare_ionisation_energy_eV": 8.26, "bare_electron_affinity_eV": 0.06}, "film": {"formula": "KrF2", "space_group": "I4/mmm", "lattice_lengths_A": [4.014, 4.014, 6.481], "face": "(101)", "cells_in_the_ending": 1, "outer_planes_before_relaxing": "F, Kr at 1.0 Å, F at 2.0 Å", "on_the_relaxed_bare_face": "each element's outermost atom lies at a depth of 0.0 Å for F and 1.1 Å for Kr", "note": "The lattice lengths are the unstrained crystal's, and the bare levels the strained film's.", "hse06_gap_eV": 4.64, "r2scan_rvv10_gap_without_spin_orbit_coupling_eV": 3.28, "spin_orbit_coupling_included": true, "bare_ionisation_energy_eV": 10.1, "bare_electron_affinity_eV": 5.45}, "fit": "5 cells of KrF₂(101) on 3 of Al₂O₃(01-12), with [13-1] along [20-2-1], in 72.9 Å² and 240 atoms; the film is strained by −1.9% and −2.9% in the plane and +3.9% along its normal", "values": {"valence_offset_eV": -0.72, "conduction_offset_eV": -4.27, "work_of_separation_J_per_m2": 1.07, "shortest_distance_across_A": 1.69, "interface_dipole_eV": 1.12, "alignment": "staggered (type II), with the lower conduction edge in KrF₂ and the higher valence edge in Al₂O₃"}, "standard_errors": {}, "definitions": {"valence_offset_eV": "The film's valence edge less the substrate's.", "conduction_offset_eV": "The film's conduction edge less the substrate's.", "work_of_separation_J_per_m2": "The energy to part the interface into two relaxed slabs, with the film still strained.", "shortest_distance_across_A": "The shortest distance between an atom of the substrate and one of the film.", "interface_dipole_eV": "How far joining raises the film's levels against the substrate's, from where a common vacuum level puts them."}, "search": ["the learned potential PET-MAD, with D3's dispersion, relaxed 32 placings, and has a work of separation of 1.33 J/m² for this one", "Al₂O₃ ends, before relaxing and in one cell of its face, in O₂, Al₂ at 0.4 Å, O₂ at 1.1 Å, Al₂ at 1.8 Å", "KrF₂ ends, before relaxing and in one cell of its face, in F, Kr at 1.0 Å, F at 2.0 Å"], "other_endings": [], "bonding": "shortest distance across 1.69 Å (F–Al, the film's atom first); contacts within 1.17 times their covalent radii and 0.7 Å of both atoms' shortest: F–Al 6.9 per nm² at 1.69–1.86 Å", "structure": {"cell_A": [[4.749, 5.115, 0.0], [-9.498, 5.115, 0.0], [0.0, 0.0, 51.84]], "symbols": "O O Al Al O O Al Al O O O O Al Al O O Al Al O O O O Al Al O O Al Al O O O O Al Al O O Al Al O O O O Al Al O O Al Al O O O O Al Al O O Al Al O O O O Al Al O O Al Al O O O O Al Al O O Al Al O O O O Al Al O O Al Al O O O O Al Al O O Al Al O O O O Al Al O O Al Al O O O O Al Al O O Al Al O O O O Al Al O O Al Al O O O O Al Al O O Al Al O O O O Al Al O O Al Al O O F Kr F F Kr F F Kr F F Kr F F Kr F F Kr F F Kr F F Kr F F Kr F F Kr F F Kr F F Kr F F Kr F F Kr F F Kr F F Kr F F Kr F F Kr F F Kr F F Kr F F Kr F F Kr F F Kr F F Kr F F Kr F F Kr F F Kr F F Kr F F Kr F F Kr F", "substrate_atoms": 150, "positions_from_the_learned_potential_A": [[-1.61, 6.13, 6.54], [-5.51, 3.57, 6.55], [-0.13, 5.24, 6.95], [-2.24, 7.79, 6.95], [-3.3, 9.27, 7.46], [-3.82, 6.71, 7.46], [-2.39, 5.59, 8.23], [-4.73, 8.15, 8.24], [-5.48, 4.85, 8.68], [-1.64, 7.41, 8.68], [-4.01, 8.23, 9.96], [-3.11, 5.68, 9.96], [-2.37, 7.46, 10.35], [-4.75, 4.91, 10.35], [-0.92, 6.35, 11.05], [-6.2, 3.79, 11.05], [-4.75, 7.79, 11.76], [-2.37, 5.23, 11.76], [-3.1, 7.02, 12.12], [-4.02, 9.58, 12.12], [-1.65, 5.32, 13.46], [-0.73, 7.88, 13.46], [-4.75, 4.55, 13.82], [-2.37, 7.11, 13.82], [-3.29, 8.55, 14.53], [-3.83, 6.0, 14.53], [-7.12, 4.88, 15.23], [-4.75, 7.44, 15.23], [-5.48, 4.11, 15.59], [-1.65, 6.67, 15.59], [-4.02, 7.53, 16.93], [-7.85, 4.97, 16.93], [-2.37, 6.76, 17.29], [-4.75, 4.2, 17.29], [-0.92, 5.66, 17.95], [-1.46, 8.21, 17.95], [-4.75, 7.08, 18.73], [-7.12, 4.52, 18.72], [-3.09, 6.32, 19.06], [-4.02, 8.87, 19.05], [-6.41, 4.59, 20.37], [-0.73, 7.17, 20.36], [-4.77, 3.82, 20.81], [-2.36, 6.41, 20.81], [-3.32, 7.84, 21.53], [-3.84, 5.28, 21.52], [-7.07, 4.18, 22.29], [-4.81, 6.77, 22.21], [-5.51, 3.33, 22.46], [-1.6, 5.91, 22.44], [-6.36, 6.13, 6.54], [-5.51, 8.69, 6.55], [-4.88, 5.24, 6.95], [-6.99, 7.79, 6.95], [1.44, 4.15, 7.46], [0.93, 1.6, 7.46], [-7.14, 5.59, 8.23], [0.02, 3.03, 8.24], [4.01, 4.85, 8.68], [-6.39, 7.41, 8.68], [0.74, 3.12, 9.96], [-7.86, 5.68, 9.96], [-7.12, 7.46, 10.35], [-4.75, 10.02, 10.35], [-5.67, 6.35, 11.05], [3.29, 3.79, 11.05], [0.0, 2.68, 11.76], [-7.12, 5.23, 11.76], [1.65, 1.91, 12.12], [0.73, 4.47, 12.12], [-6.4, 5.32, 13.46], [-5.48, 7.88, 13.46], [-4.75, 9.67, 13.82], [-7.12, 7.11, 13.82], [1.45, 3.44, 14.53], [-8.58, 6.0, 14.53], [2.37, 4.88, 15.23], [0.0, 2.32, 15.23], [-5.48, 9.23, 15.59], [-6.4, 6.67, 15.59], [0.73, 2.41, 16.93], [1.65, 4.97, 16.93], [-7.12, 6.76, 17.29], [-4.75, 9.32, 17.29], [-5.67, 5.65, 17.96], [-6.2, 8.21, 17.94], [0.0, 1.97, 18.72], [2.37, 4.52, 18.71], [-7.85, 6.31, 19.07], [0.72, 3.76, 19.06], [3.13, 4.6, 20.33], [-5.48, 7.15, 20.37], [-4.72, 8.96, 20.81], [-7.12, 6.37, 20.82], [1.44, 2.73, 21.56], [-8.58, 5.29, 21.56], [2.46, 4.22, 22.03], [-0.08, 1.65, 22.25], [-5.56, 8.47, 22.47], [-6.35, 5.89, 22.47], [-1.61, 1.02, 6.54], [-0.77, 3.57, 6.55], [-0.13, 0.12, 6.95], [-2.24, 2.68, 6.95], [-3.3, 4.15, 7.46], [0.93, 6.71, 7.46], [2.36, 5.59, 8.23], [-4.73, 3.03, 8.24], [-0.73, 4.85, 8.68], [-1.64, 2.29, 8.68], [-4.01, 3.12, 9.96], [1.64, 5.68, 9.96], [-2.37, 2.35, 10.35], [-0.0, 4.91, 10.35], [-0.92, 1.23, 11.05], [-1.45, 3.79, 11.05], [-4.75, 2.68, 11.76], [2.37, 5.23, 11.76], [-3.1, 1.91, 12.12], [-4.02, 4.47, 12.12], [3.1, 5.32, 13.46], [-0.73, 2.76, 13.46], [-0.0, 4.55, 13.82], [-2.37, 2.0, 13.82], [-3.29, 3.44, 14.53], [0.92, 6.0, 14.53], [-2.37, 4.88, 15.23], [0.0, 7.44, 15.23], [-0.73, 4.11, 15.59], [-1.65, 1.56, 15.59], [-4.02, 2.41, 16.93], [-3.1, 4.97, 16.93], [-2.37, 1.64, 17.29], [-0.0, 4.2, 17.29], [-0.91, 0.54, 17.95], [-1.46, 3.1, 17.96], [-0.0, 7.08, 18.72], [-2.38, 4.52, 18.72], [1.65, 6.32, 19.06], [-4.03, 3.75, 19.05], [-1.65, 4.6, 20.36], [-0.72, 2.04, 20.37], [-0.03, 3.84, 20.81], [-2.38, 1.33, 20.8], [-3.3, 2.73, 21.53], [0.93, 5.26, 21.51], [-2.34, 4.23, 22.22], [-0.02, 6.75, 22.33], [-0.8, 3.35, 22.48], [3.11, 5.88, 22.47], [-3.94, 4.99, 45.3], [-4.32, 6.46, 44.15], [-1.87, 4.9, 43.04], [-2.43, 7.08, 41.37], [-3.76, 4.52, 40.29], [-4.15, 5.97, 39.13], [-1.92, 4.97, 37.69], [-2.29, 6.53, 36.64], [-3.62, 3.99, 35.58], [-4.24, 6.06, 34.15], [-1.77, 4.54, 33.09], [-2.14, 6.09, 32.04], [-3.71, 4.07, 30.6], [-4.02, 5.49, 29.38], [-4.32, 6.9, 28.09], [-1.56, 5.76, 26.6], [-5.54, 5.88, 25.41], [-3.01, 4.19, 23.94], [-1.09, 1.92, 45.3], [-1.47, 3.39, 44.15], [0.98, 1.83, 43.04], [0.42, 4.02, 41.37], [-0.91, 1.45, 40.29], [-1.3, 2.9, 39.13], [0.93, 1.9, 37.69], [0.56, 3.46, 36.64], [-0.77, 0.92, 35.58], [-1.39, 2.99, 34.15], [1.08, 1.47, 33.09], [0.71, 3.03, 32.04], [-0.86, 1.0, 30.6], [-1.19, 2.52, 29.51], [-1.55, 4.02, 28.36], [1.36, 2.39, 26.58], [-2.44, 2.94, 25.47], [0.55, 1.5, 23.96], [-2.99, 9.08, 45.3], [-8.12, 5.44, 44.15], [-5.67, 3.88, 43.04], [-6.23, 6.06, 41.37], [-2.81, 8.61, 40.29], [-7.95, 4.95, 39.13], [-5.71, 3.95, 37.69], [-6.09, 5.5, 36.64], [-2.67, 8.08, 35.58], [-8.04, 5.03, 34.15], [-5.57, 3.52, 33.09], [-5.94, 5.07, 32.04], [-2.76, 8.16, 30.6], [-8.01, 4.46, 29.42], [-8.56, 5.88, 28.27], [-6.57, 5.1, 26.76], [4.68, 5.15, 25.31], [-2.79, 9.07, 23.99], [-0.14, 6.02, 45.3], [-0.52, 7.48, 44.15], [1.93, 5.92, 43.04], [-3.38, 2.99, 41.37], [0.04, 5.54, 40.29], [-0.35, 7.0, 39.13], [1.88, 5.99, 37.69], [-3.24, 2.43, 36.64], [0.18, 5.01, 35.58], [-0.44, 7.08, 34.15], [2.03, 5.56, 33.09], [-3.09, 2.0, 32.04], [0.09, 5.09, 30.6], [-0.14, 6.54, 29.38], [-5.13, 2.88, 28.14], [-1.96, 1.77, 26.84], [-1.94, 7.33, 25.39], [0.59, 6.52, 23.93], [2.71, 2.95, 45.3], [2.33, 4.41, 44.15], [-4.72, 7.97, 43.04], [4.22, 5.04, 41.37], [-6.6, 7.59, 40.29], [2.5, 3.93, 39.13], [-4.76, 8.04, 37.69], [-5.14, 9.59, 36.64], [-6.47, 7.06, 35.58], [2.41, 4.01, 34.15], [-4.62, 7.61, 33.09], [-4.99, 9.16, 32.04], [-6.56, 7.14, 30.6], [2.56, 3.45, 29.39], [2.15, 4.89, 28.22], [-5.28, 8.89, 26.53], [1.06, 4.26, 25.33], [-4.26, 6.64, 23.96]], "relaxed_positions_A": [[-1.61, 6.13, 6.54], [-5.51, 3.57, 6.55], [-0.13, 5.24, 6.95], [-2.24, 7.79, 6.95], [-3.3, 9.27, 7.46], [-3.82, 6.71, 7.46], [-2.39, 5.59, 8.23], [-4.73, 8.15, 8.24], [-5.48, 4.85, 8.68], [-1.64, 7.41, 8.68], [-4.01, 8.23, 9.96], [-3.11, 5.68, 9.96], [-2.37, 7.46, 10.35], [-4.75, 4.91, 10.35], [-0.92, 6.35, 11.05], [-6.2, 3.79, 11.05], [-4.75, 7.79, 11.76], [-2.37, 5.23, 11.76], [-3.1, 7.02, 12.12], [-4.02, 9.58, 12.12], [-1.65, 5.32, 13.46], [-0.73, 7.88, 13.46], [-4.75, 4.55, 13.82], [-2.37, 7.11, 13.82], [-3.29, 8.55, 14.53], [-3.83, 6.0, 14.53], [-7.12, 4.88, 15.23], [-4.75, 7.44, 15.23], [-5.48, 4.11, 15.59], [-1.65, 6.67, 15.59], [-4.02, 7.53, 16.93], [-7.85, 4.97, 16.93], [-2.37, 6.76, 17.29], [-4.75, 4.2, 17.29], [-0.92, 5.65, 17.99], [-1.46, 8.2, 17.98], [-4.75, 7.08, 18.71], [-7.13, 4.53, 18.7], [-3.1, 6.31, 19.08], [-4.02, 8.87, 19.07], [-6.4, 4.6, 20.37], [-0.73, 7.15, 20.37], [-4.77, 3.82, 20.79], [-2.36, 6.4, 20.79], [-3.32, 7.81, 21.54], [-3.82, 5.25, 21.55], [-7.13, 4.17, 22.32], [-4.77, 6.74, 22.21], [-5.55, 3.3, 22.41], [-1.58, 5.87, 22.42], [-6.36, 6.13, 6.54], [-5.51, 8.69, 6.55], [-4.88, 5.24, 6.95], [-6.99, 7.79, 6.95], [1.44, 4.15, 7.46], [0.93, 1.6, 7.46], [-7.14, 5.59, 8.23], [0.02, 3.03, 8.24], [4.01, 4.85, 8.68], [-6.39, 7.41, 8.68], [0.74, 3.12, 9.96], [-7.86, 5.68, 9.96], [-7.12, 7.46, 10.35], [-4.75, 10.02, 10.35], [-5.67, 6.35, 11.05], [3.29, 3.79, 11.05], [0.0, 2.68, 11.76], [-7.12, 5.23, 11.76], [1.65, 1.91, 12.12], [0.73, 4.47, 12.12], [-6.4, 5.32, 13.46], [-5.48, 7.88, 13.46], [-4.75, 9.67, 13.82], [-7.12, 7.11, 13.82], [1.45, 3.44, 14.53], [-8.58, 6.0, 14.53], [2.37, 4.88, 15.23], [0.0, 2.32, 15.23], [-5.48, 9.23, 15.59], [-6.4, 6.67, 15.59], [0.73, 2.41, 16.93], [1.65, 4.97, 16.93], [-7.12, 6.76, 17.29], [-4.75, 9.32, 17.29], [-5.67, 5.65, 17.98], [-6.21, 8.2, 17.98], [0.01, 1.97, 18.71], [2.37, 4.53, 18.7], [-7.85, 6.31, 19.08], [0.73, 3.75, 19.08], [3.11, 4.59, 20.36], [-5.48, 7.15, 20.38], [-4.74, 8.94, 20.79], [-7.12, 6.36, 20.8], [1.44, 2.69, 21.58], [-8.58, 5.25, 21.56], [2.41, 4.19, 22.08], [-0.03, 1.61, 22.26], [-5.58, 8.43, 22.47], [-6.31, 5.86, 22.45], [-1.61, 1.02, 6.54], [-0.77, 3.57, 6.55], [-0.13, 0.12, 6.95], [-2.24, 2.68, 6.95], [-3.3, 4.15, 7.46], [0.93, 6.71, 7.46], [2.36, 5.59, 8.23], [-4.73, 3.03, 8.24], [-0.73, 4.85, 8.68], [-1.64, 2.29, 8.68], [-4.01, 3.12, 9.96], [1.64, 5.68, 9.96], [-2.37, 2.35, 10.35], [-0.0, 4.91, 10.35], [-0.92, 1.23, 11.05], [-1.45, 3.79, 11.05], [-4.75, 2.68, 11.76], [2.37, 5.23, 11.76], [-3.1, 1.91, 12.12], [-4.02, 4.47, 12.12], [3.1, 5.32, 13.46], [-0.73, 2.76, 13.46], [0.0, 4.55, 13.82], [-2.37, 2.0, 13.82], [-3.29, 3.44, 14.53], [0.92, 6.0, 14.53], [-2.37, 4.88, 15.23], [0.0, 7.44, 15.23], [-0.73, 4.11, 15.59], [-1.65, 1.56, 15.59], [-4.02, 2.41, 16.93], [-3.1, 4.97, 16.93], [-2.37, 1.64, 17.29], [0.0, 4.2, 17.29], [-0.92, 0.53, 17.98], [-1.46, 3.09, 17.99], [0.01, 7.09, 18.7], [-2.38, 4.53, 18.71], [1.65, 6.31, 19.07], [-4.02, 3.76, 19.07], [-1.65, 4.58, 20.38], [-0.72, 2.02, 20.39], [-0.03, 3.81, 20.8], [-2.37, 1.3, 20.79], [-3.3, 2.7, 21.54], [0.93, 5.23, 21.54], [-2.37, 4.19, 22.22], [0.02, 6.72, 22.33], [-0.82, 3.3, 22.48], [3.16, 5.84, 22.48], [-3.76, 4.53, 45.1], [-4.14, 6.0, 43.96], [-1.69, 4.44, 42.85], [-2.25, 6.62, 41.18], [-3.57, 4.06, 40.1], [-3.96, 5.51, 38.94], [-1.73, 4.51, 37.5], [-2.11, 6.06, 36.45], [-3.44, 3.52, 35.39], [-4.06, 5.59, 33.96], [-1.58, 4.08, 32.9], [-1.96, 5.63, 31.85], [-3.53, 3.61, 30.41], [-3.9, 5.14, 29.35], [-4.3, 6.67, 28.27], [-1.97, 5.39, 26.9], [-5.27, 5.74, 25.45], [-2.94, 4.17, 23.99], [-0.91, 1.46, 45.1], [-1.29, 2.93, 43.96], [1.16, 1.37, 42.85], [0.6, 3.55, 41.18], [-0.72, 0.99, 40.1], [-1.11, 2.44, 38.94], [1.12, 1.44, 37.5], [0.74, 2.99, 36.45], [-0.59, 0.46, 35.39], [-1.21, 2.52, 33.96], [1.26, 1.01, 32.9], [0.89, 2.56, 31.85], [-0.68, 0.54, 30.41], [-1.05, 2.1, 29.41], [-1.42, 3.65, 28.37], [2.05, 2.04, 26.43], [-2.46, 2.85, 25.46], [0.57, 1.47, 23.99], [-2.81, 8.62, 45.1], [-7.94, 4.97, 43.96], [-5.49, 3.41, 42.85], [-6.05, 5.6, 41.18], [-2.62, 8.15, 40.1], [-7.76, 4.49, 38.94], [-5.53, 3.49, 37.5], [-5.91, 5.04, 36.45], [-2.49, 7.62, 35.39], [-7.85, 4.57, 33.96], [-5.38, 3.05, 32.9], [-5.76, 4.61, 31.85], [-2.58, 7.7, 30.41], [-7.78, 4.12, 29.38], [-8.22, 5.64, 28.35], [-6.07, 4.87, 26.84], [4.87, 5.23, 25.48], [-2.85, 9.1, 23.95], [0.04, 5.55, 45.1], [-0.34, 7.02, 43.96], [2.11, 5.46, 42.85], [-3.2, 2.53, 41.18], [0.23, 5.08, 40.1], [-0.16, 6.53, 38.94], [2.07, 5.53, 37.5], [-3.06, 1.97, 36.45], [0.36, 4.55, 35.39], [-0.26, 6.62, 33.96], [2.21, 5.1, 32.9], [-2.91, 1.54, 31.85], [0.27, 4.63, 30.41], [-0.07, 6.17, 29.35], [-5.13, 2.59, 28.27], [-2.17, 1.59, 26.76], [-1.87, 7.21, 25.62], [0.58, 6.59, 23.92], [2.89, 2.48, 45.1], [2.51, 3.95, 43.96], [-4.54, 7.51, 42.85], [4.4, 4.57, 41.18], [-6.42, 7.12, 40.1], [2.69, 3.46, 38.94], [-4.58, 7.58, 37.5], [-4.96, 9.13, 36.45], [-6.29, 6.59, 35.39], [2.59, 3.55, 33.96], [-4.43, 7.15, 32.9], [-4.81, 8.7, 31.85], [-6.38, 6.68, 30.41], [2.7, 3.07, 29.32], [2.26, 4.59, 28.27], [-5.03, 9.04, 26.71], [1.6, 4.12, 24.91], [-4.2, 6.61, 23.93]], "largest_force_eV_per_A": 0.069}, "notes_on_the_results": {"warnings": ["The slab of Al₂O₃ carries a field, by which its levels are put 0.24 eV higher at the interface than in its middle. The values are less sure for that.", "The joined cell has next to no gap in r²SCAN, so the offsets depend on how the states there are filled.", "The joined cell has rearranged, moving an atom of F in KrF₂ by 2.8 Å, and another search could end elsewhere.", "The crystals have begun to react or mix, and the values include that. These atoms have lost at least half of their shortest bonds to their own crystal, and are bonded to the other: 2 F of KrF₂ (from Kr to Al).", "KrF₂ relaxed to a volume 8% under that of the measured structure from which it started."]}, "run_times": ["structure search with the learned potential PET-MAD and D3 (240 atoms): 1,225 s on 16 vCPUs (AMD EPYC).", "r²SCAN+rVV10 potentials and edges of a bulk crystal in our DFT code, 2 runs (3 to 10 atoms): 4 to 8 s each on 16 vCPUs (AMD EPYC).", "HSE06 band edges of a bulk crystal in our DFT code, 2 runs (3 to 10 atoms): 5 to 20 s each on 16 vCPUs (AMD EPYC, Intel Xeon).", "r²SCAN+rVV10 relaxation of a slab in our DFT code, 3 runs (90 to 240 atoms): 110 to 2,862 s each on 16 vCPUs (AMD EPYC).", "r²SCAN+rVV10 single point of a slab in our DFT code, 3 runs (90 to 240 atoms): 28 to 269 s each on 16 vCPUs (AMD EPYC)."]}